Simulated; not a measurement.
{"formula": "Ba4PtTi2O10", "space_group": "Cmce", "property": "point defect", "of": {"defect": "Al on Ti's site"}, "method": {"name": "r²SCAN supercell at one k-point, searched from several starting structures in PBEsol, relaxed in VASP, given its energies by single points in our DFT code, corrected for its size, and set against HSE06's band edges", "program": "VASP 6.6.1 for the supercells' structures, with our DFT code for their energies, our DFT code for the band edges and the permittivity, and pydefect 0.10.1 for the correction", "known_error": "Twenty-four acceptors' levels were 0.26 eV from measured ones on average, and mostly too deep, and localised holes were up to 0.8 eV too deep; formation energies were 0.5 eV off for Schottky and Frenkel pairs, nearly all in halides, and a like calculation of neutral oxygen vacancies was 0.8 eV off. All those tests but the oxygen vacancies' had VASP's energies for the supercells, and not our DFT code's. The cells weren't relaxed again in our DFT code, which would usually change the energies only slightly. A capture's relaxation and emission peak are more sensitive to that."}, "notes": ["Charges from +1 to −1 were calculated, in a supercell of 102 atoms whose images lie 11.0 Å apart. There, at one mean-value k-point, away from Γ, VASP relaxed ten defect structures with PBEsol, and then, with r²SCAN, the best at each charge that the defect held. A relaxation stops, often at its first step in the second functional, once it is predicted to gain under 4 meV more in the first or 8 meV in the second, and that gain is counted. One that runs out of steps may have up to 50 meV left. The size correction (after Kumagai and Oba) uses a static permittivity of 17 to 35 by axis.", "This Al has no valence electron left to give once the defect's charge is −1, so at +1 the further holes are on the host's atoms. Only the nearest neighbours are listed, so longer bonds may be left out. In such a compound of Pt and Ti, HSE06's gap may be too wide as well as too narrow, and the levels' depths err with it. The edges' error also passes into the formation energies of charged states, and of those with a shallow or localised carrier.", "The remaining notes are on the crystal's structure and ground state.", "In our tests on compounds of Rh, Ir, Pd, Pt or Au with oxygen or a halogen, the gap in r²SCAN was typically 30 to 50% narrower than HSE06's, which may itself be too wide.", "With spin–orbit coupling a gap in r²SCAN is usually too narrow, so it needn't be nearer the real one than the gap without."], "caution": "Some of these results are doubtful; see the notes after them.", "structure": {"cell": {"a": 5.786, "b": 13.403, "c": 13.134}, "sites": [["Ba", "8f", 0, 0.0306, 0.3593], ["Ba", "8f", 0, 0.2346, 0.1049], ["Pt", "4a", 0, 0, 0], ["Ti", "8f", 0, 0.1368, 0.8444], ["O", "8e", 0.25, 0.3767, 0.25], ["O", "8f", 0, 0.0352, 0.151], ["O", "8f", 0, 0.2302, 0.351], ["O", "16g", 0.2251, 0.1095, 0.9615]], "relaxed_in": "r²SCAN", "starting_structure": "a calculated one from the Materials Project"}, "values": {"host_band_gap_eV": 3.71, "stable_charges": null, "transition_levels": [{"charges": "+1/0", "above_valence_band_eV": null, "below_conduction_band_eV": null}, {"charges": "0/-1", "above_valence_band_eV": null, "below_conduction_band_eV": null}], "formation_energy_with_fermi_level_at_valence_band_top_eV": {"+1": null, "0": 0.7, "-1": 1.56}, "formation_energy_with_fermi_level_in_mid_gap_eV": -0.29, "growth_for_these_energies": {"favours_the_defect": "most", "chemical_potentials_from_elements_at_0_K_eV": {"Al": -7.15, "Ti": -9.39}, "in_equilibrium_with": ["O₂ gas at 1000 K and 1 bar", "solid Ba₃Al₄O₉ (structure by analogy)", "solid Ba₅Pt₂O₉ from the Materials Project"]}, "unpaired_electrons": {"+1": null, "0": 1, "-1": 0}, "capture_of_a_carrier": {"charge_before": 0, "captures": "electron", "zero_phonon_line_eV": 2.85, "relaxation_energy_eV": 0.75, "mean_phonon_energy_meV": 67, "huang_rhys_factor": 11.3, "classical_barrier_to_nonradiative_capture_eV": 1.46, "emission_peak_if_radiative_eV": 2.1, "emission_width_at_300_K_eV": 0.57}}, "ground_state": {"method": "r²SCAN", "program": "our DFT code", "energy_above_hull_meV_per_atom": 0, "magnetic_order": "none"}, "notes_on_the_results": {"notes": ["Aligned by the mean electrostatic potential, HSE06's valence-band top lies 0.85 eV below r²SCAN's, and its conduction-band bottom 0.46 eV above r²SCAN's, whose gap is 2.40 eV with the supercell's settings. These values leave out spin–orbit coupling, which narrows the ground state's gap by 0.11 eV. Unless it is said below, a deep level stays put while those edges move, so its depth changes by that edge's shift.", "The formation energies and levels are from single points in our DFT code with r²SCAN, at the same k-point, on the structures that VASP relaxed: the perfect cell's and the defect's at charges of +1, 0 and −1, and also as the trapped hole distorts it. The elements' energies are our DFT code's too, as the chemical potentials are. The structures, the spins, the orbitals that decide which states count and the relaxation that follows a capture are VASP's. So are r²SCAN's own gap and band edges above, and the energy by which the perfect crystal traps a carrier, which therefore compares only roughly with the energies here.", "The level (+1/0) isn't settled, since if the localised hole comes out too deep, it comes out too near the valence band. At the level (0/−1) the hole is localised on a single Pt (one with 6 O neighbours). Its energy is taken from the orbital that it empties, in the distorted cell with that orbital filled, since r²SCAN would spread it out, and moves with the valence-band top from r²SCAN to HSE06.", "At a charge of −1, it has 5 O at 1.82 to 1.98 Å, where Ti had 5 O at 1.78 to 2.05 Å. At a charge of +1, it has 6 O at 1.83 to 1.97 Å, where Ti had 5 O at 1.78 to 2.05 Å, and lies 0.3 Å off the site, and one O atom has moved 1.0 Å off its site, and two O have formed a bond of 1.54 Å. At a charge of 0 the defect has the localised hole. 50% of its orbital is on one Pt, with 35% in all on three O nearby. The Pt's 6 bonds to O, of 2.02 to 2.05 Å, shorten by between 0.00 and 0.07 Å.", "At a charge of 0 the defect can capture an electron from the conduction-band bottom, which frees 2.85 eV. The atoms then move, by 2.2 amu^½ Å in mass-weighted distance, and give 0.75 eV to phonons, so the emission peaks at 2.10 eV. Of that relaxation, 0.28 eV is the correction for the cell's size, mostly for the ions' polarisation beyond it. The motion and its forces are only those within the cell. By the forces that set off that motion, the phonons' mean energy is 67 meV, and so the Huang–Rhys factor is 11. That makes the band 0.53 eV wide at half its height in the cold, and 0.57 eV at 300 K. The two states' parabolas cross 1.5 eV up, which is the classical barrier to capture without light. Any error in HSE06's gap passes into these energies. Stiff modes rule the phonons' mean energy, so the Huang–Rhys factor is a lower bound. The electron is taken from its band's edge, though by this method it first traps itself in this crystal, by 0.23 eV, which would lower the zero-phonon line by as much. In our tests in GaN, this method's emission peaks were 0.15 to 0.9 eV too low.", "By this method a hole also traps itself in the perfect crystal, by 0.55 eV, so no more than the rest of its depth binds it to the defect.", "O₂ is taken as no richer than at 1000 K and 1 bar, and all else is at 0 K. With the Fermi level less than 2.15 eV below the conduction-band bottom its energy is below zero, so it would form until it had pushed the Fermi level back.", "With two or more holes, this defect may have a lower structure than the search found, since two O atoms can then bond, and not every pair was tried. So the values that this is likeliest to change aren't given, and the others are for the structures that were found.", "The remaining notes are on the crystal's structure and ground state.", "The ground state's band edges weren't searched for again with spin–orbit coupling, so its gap with that may be too wide."]}, "run_times": {"this_property": ["Our DFT code, HSE06 single point with band energies (34 atoms, 24 k-points, bands at 1 k-point): 3.3 min on 32 vCPUs (AMD EPYC).", "Our DFT code, r²SCAN single point with band energies (34 atoms, 75 k-points, bands at 4 k-points): 15 s on 16 vCPUs (AMD EPYC).", "Our DFT code, r²SCAN DFPT Γ-point phonons, permittivity and Born charges with their ground state (34 atoms, 30 k-points, further k-points of its own for the field's response): 3.3 min on 16 vCPUs (AMD EPYC).", "pydefect, finite-size charge corrections, 19 runs: 2 to 5 s each on 4 vCPUs (AMD EPYC), summing to 62 s.", "Our DFT code, r²SCAN single point, 5 runs (102 atoms, 1 k-point): from 40 s to 2.6 min (spin-polarised) on 4 vCPUs (Intel Xeon), summing to 7.0 min.", "Our DFT code, r²SCAN single point with band energies (34 atoms, 75 k-points, bands at 13 k-points): 86 s on 4 vCPUs (Intel Xeon).", "Its runs, timed or not, include those on the perfect crystal, and any on an element, but not those behind its hull of competing phases."]}}